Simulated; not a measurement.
{"formula": "Ba5SrCa5", "space_group": "P-6m2", "property": "altermagnetism and spin splitting", "method": {"name": "r²SCAN", "program": "dft", "known_error": "Its classing of a given order agreed with a second analysis for all 137 antiferromagnets in our tests, so it is as sure as the calculated order and structure."}, "caution": "The crystal's structure or ground state is in some doubt; see the notes after the results.", "values": {"is_altermagnet": false}, "structure": {"cell": {"a": 7.388, "c": 13.482}, "sites": [["Ba", "1a", 0, 0, 0], ["Ba", "2h", "1/3", "2/3", 0.3215], ["Ba", "2i", "2/3", "1/3", 0.1915], ["Sr", "1c", "1/3", "2/3", 0], ["Ca", "2g", 0, 0, 0.271], ["Ca", "3k", 0.8313, 0.1687, 0.5]], "relaxed_in": "r²SCAN", "starting_structure": "a calculated one from the Alexandria database"}, "ground_state": {"method": "r²SCAN", "program": "dft", "energy_above_hull_meV_per_atom": 75, "magnetic_order": "antiferromagnetic"}, "notes_on_the_results": {"notes": ["In the calculated order, spins are parallel out to 12.80 Å, and opposed in all of the Ba1–Ba1 pairs at 13.48 Å and in all of the Sr–Sr pairs at 13.48 Å. An element's sites are numbered as they come in the structure. The real crystal's pattern can be another.", "It isn't an altermagnet, since a translation takes one spin's atoms to the other's, which makes the two spins' bands the same at every k-point. None of the orders that were searched is one.", "The remaining notes are on the crystal's structure and ground state.", "DFT often gives a metal weak moments that the real one lacks, so this one's may not be real."]}}